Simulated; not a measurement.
{"formula": "SrTiO3", "space_group": "Imma", "property": "point defect", "of": {"defect": "interstitial O"}, "method": {"name": "HSE06 supercell at one k-point, with the atoms held where r²SCAN left them after a search in PBEsol, and corrected for its size", "program": "VASP 6.6.1, with our DFT code for the band gap and the permittivities, and pydefect 0.10.1 for the correction"}, "notes": ["Charges from 0 to −2 were calculated, in a supercell of 60 atoms whose images lie 9.6 Å apart. There, at one mean-value k-point, away from Γ, VASP relaxed nine defect structures with PBEsol, and then, with r²SCAN, the best at each charge that the defect held. A relaxation stops, often at its first step in the second functional, once it is predicted to gain under 4 meV more in the first or 8 meV in the second, and that gain is counted. One that runs out of steps may have up to 50 meV left. The size correction (after Kumagai and Oba) uses a static permittivity taken as over 200. In our DFT code's perturbation theory with r²SCAN a polar vibration is imaginary, at 91i cm⁻¹, so the crystal has no static permittivity of its own, and that vibration is taken as real and very soft.", "Only its likeliest places were calculated, so a lower one may have been missed. Only the nearest neighbours are listed, so longer bonds may be left out.", "In such a compound of Ti, HSE06's gap may be too wide as well as too narrow, and the levels' depths err with it.", "The remaining notes are on the crystal's structure and ground state.", "The gap in r²SCAN is typically 20 to 30% too narrow, by our tests."], "caution": "Some of these results are doubtful; see the notes after them.", "structure": {"cell": {"a": 5.522, "b": 7.805, "c": 5.53}, "sites": [["Sr", "4e", 0, 0.25, 0.5003], ["Ti", "4a", 0, 0, 0], ["O", "4e", 0, 0.25, 0.0228], ["O", "8g", 0.25, 0.5115, 0.25]], "relaxed_in": "r²SCAN", "starting_structure": "a calculated one from the Open Quantum Materials Database"}, "values": {"host_band_gap_eV": 3.38, "stable_charges": [0, -2], "further_charges_may_be_stable": true, "transition_levels": [{"charges": "0/-2", "above_valence_band_eV": 2.23, "below_conduction_band_eV": 1.16}]}, "ground_state": {"method": "r²SCAN", "program": "our DFT code", "energy_above_hull_meV_per_atom": 0, "magnetic_order": "none"}, "notes_on_the_results": {"notes": ["By its imaginary polar vibration the perfect crystal would distort at 0 K, and these numbers are for the undistorted form.", "VASP then ran HSE06 on four of the defect's structures and on the perfect cell, with the atoms held. Those are the states that were stable in r²SCAN or might become so, and the hybrid hasn't tested any other charge. The valence-band top is the perfect cell's highest level, moved by r²SCAN's step from its k-point to the true top, and the gap of 3.4 eV is HSE06's by our DFT code.", "As the Fermi level rises through the gap, the defect's charge goes from 0 to −2. (0/−2) lies 2.23 eV above the valence-band top and 1.16 eV below the conduction-band bottom. It takes more than one electron at once (negative U), and there the charge −1 lies 0.45 eV higher. No positive state was found to be stable in the gap.", "Counting from the valence-band top, the study from r²SCAN's energies, in the same gap, has (0/−2) at 2.12 eV.", "At a charge of −2, it has 2 Ti at 1.96 Å, 1 O at 2.18 Å and 2 Sr at 2.33 to 2.36 Å, and one O atom has moved 1.0 Å away from it. At a charge of 0, it has 1 O at 1.46 Å.", "At a charge of 0, HSE06 leaves a force of 1.4 eV/Å, net of any in the perfect cell, on an atom, so that state might gain up to some tenths of an eV by relaxing.", "No run was made at a positive charge, since the search stops where PBEsol shows no level of the defect's own for more holes, so such a state isn't ruled out.", "The remaining notes are on the crystal's structure and ground state.", "The crystal's relaxation began in space group Pnma with 20 atoms in the primitive cell, and ended within 0.03 Å of the higher symmetry of space group Imma."], "on_the_method": {"known_error": "This sort of defect wasn't checked systematically, but donors' levels deeper than 0.1 eV were 0.3 eV from measured ones on average, and anion vacancies' 0.5 eV."}}, "run_times": {"this_property": ["Our DFT code, r²SCAN single point, 2 runs (10 atoms): 5 s (4×4×4 k-mesh) and 11 s (300 k-points) on 4 vCPUs (Intel Xeon).", "Our DFT code, HSE06 single point with band energies (10 atoms, 4×4×4 k-mesh, bands at 4 k-points): 26 s on 16 vCPUs (Intel Xeon).", "Our DFT code, r²SCAN single point with band energies (10 atoms, 6×6×6 k-mesh, bands at 4 k-points): 8 s on 4 vCPUs (Intel Xeon).", "Our DFT code, r²SCAN DFPT Γ-point phonons, permittivity and Born charges with their ground state (10 atoms, 5×5×5 k-mesh, further k-points of its own for the field's response): 18 s on 16 vCPUs (AMD EPYC).", "pydefect, finite-size charge corrections, 16 runs: 2 to 3 s each on 4 vCPUs, summing to 37 s.", "Its runs, timed or not, include those on the perfect crystal, and the semilocal search for the defect's structures."]}}